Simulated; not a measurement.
{"formula": "Ba2SrGe2", "space_group": "Immm", "property": "Bader charges", "method": {"name": "r²SCAN, with Bader's analysis of the density", "program": "our DFT code", "known_error": "In our tests on over 100 crystals, our DFT code's and VASP's mean charges of an element differed by 0.01 e in the median, and by about 0.3 e at most, in perchlorates, where our DFT code's match a calculation with all the electrons."}, "notes": ["A Bader charge is not an oxidation state: in a salt it's usually smaller, and in an alloy it also counts how the atoms share the space.", "Our own script averages the atoms' charges, and gives any maximum of the density on a bond between two like atoms of a non-metal or metalloid to those atoms.", "Electrons between the atoms, as in an electride, count as an atom's unless the density has a maximum there."], "structure": {"cell": {"a": 5.008, "b": 7.064, "c": 10.017}, "sites": [["Ba", "4i", 0, 0, 0.3062], ["Sr", "2b", 0, 0.5, 0.5], ["Ge", "4g", 0, 0.3055, 0]], "relaxed_in": "r²SCAN", "starting_structure": "a calculated one from the Alexandria database"}, "values": {"mean_charges_e": {"Ba": 1.1, "Sr": 1.26, "Ge": -1.73}, "mean_basin_volumes_Å3": {"Ba": 32.3, "Sr": 24.8, "Ge": 43.9}}, "ground_state": {"method": "r²SCAN", "program": "our DFT code", "energy_above_hull_meV_per_atom": 96, "magnetic_order": "none"}, "run_times": {"this_property": ["Our DFT code, r²SCAN single point with Bader charges (5 atoms, 576 k-points): 13 s on 4 vCPUs (AMD EPYC)."]}}